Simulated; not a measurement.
{"formula": "Si", "space_group": "Fd-3m", "property": "relaxed structure and ground state", "method": {"name": "r²SCAN+D3", "program": "dft", "in_general": "The crystal is relaxed with density functional theory in a plane-wave PAW code, using r²SCAN+D3, with spin. That is r²SCAN, a meta-GGA functional, with the D3(BJ) correction for dispersion forces. DFT starts from a learned potential's guess (PET-MAD or PET-OMat) where that lies near the starting structure, and from the starting structure too where the guess goes far. A few collinear magnetic orders are tried wherever a moment survives, and the relaxation keeps the starting symmetry unless such an order lowers it. All this is at 0 K, for perfectly ordered crystals, without zero-point energy, spin–orbit coupling or a Hubbard U. D3 adds an attraction between pairs of atoms, whose strength goes by their elements and their numbers of neighbours. It is used with Becke–Johnson damping and without its three-body term. D4 has one, but its pair terms differ too, since they depend on charges and have other fitted numbers. In the binding between layers, chains or molecules, that difference outweighed the triples in about half of 38 crystals that we compared. For some elements the pairs' strength can change abruptly with the number of neighbours, which put steps of up to 75 meV per atom in the energies of their measured crystals as we scaled the cells. Such steps turned up with Cr, Mn, Fe, Co, Ni, Ge, Mo, Tc, Ru, Pd, In, Sn, W, Re, Tl and Pb, though seldom with some of them."}, "values": {"volume_Å3_per_atom": 19.95, "density_g_per_cm3": 2.34, "formation_energy_eV_per_atom": 0.0, "band_gap_eV": 0.75, "least_direct_gap_eV": 2.74, "magnetic_order": "none"}, "structure": {"origin_choice": 2, "cell": {"a": 5.424}, "sites": [["Si", "8a", 0.125, 0.125, 0.125]], "relaxed_in": "r²SCAN+D3", "starting_structure": "a measured one from the Crystallography Open Database", "before_relaxation": {"space_group": "Fd-3m", "origin_choice": 2, "cell": {"a": 5.431}, "sites": [["Si", "8a", 0.125, 0.125, 0.125]]}}, "measured": ["Measured at an unlisted temperature: a = 5.431 Å (Nyman et al., Journal of the American Chemical Society, 2009; COD 4104917). The relaxed volume is 0.4% smaller."], "notes_on_the_results": {"notes": ["Relaxed Si: space group Fd-3m, 2 atoms in the primitive cell, 19.95 Å³ per atom, 2.34 g/cm³", "Neighbours: Si has 4 Si at 2.35 Å [tetrahedron].", "Formation energy: 0.000 eV per atom, from Si (space group Fd-3m).", "Magnetism: no moments survive from a start with parallel spins.", "Band gap (r²SCAN+D3): 0.75 eV, indirect, from Γ to a point near k = (0.86, 0, 0). The least direct gap is 2.74 eV, at Γ. Here k is in the reciprocal axes of the conventional cell."]}, "run_times": {"this_calculation": ["r²SCAN+D3 single point, 2 runs (2 atoms): 1 s (1,024 k-points) and 5 s (6×6×6 k-mesh, spin-polarised) on 4 vCPUs (Intel Xeon).", "r²SCAN+D3 relaxation (2 atoms, 432 k-points, 4 steps): 2 s on 4 vCPUs (Intel Xeon).", "r²SCAN+D3 single point with band energies, 2 runs (2 atoms, 8×8×8 k-mesh): 1 s (bands at 109 k-points) and 2 s (bands at 8 k-points) on 4 vCPUs (Intel Xeon).", "s-dftd3, D3 dispersion energies at several volumes (2 atoms): 1 s on 4 vCPUs (AMD EPYC).", "Together these used 48 vCPU-seconds."]}}